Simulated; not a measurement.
{"property": "how strain changes a hop's barrier", "host": "zinc-blende BN", "formula": "BN", "defect": "an interstitial Na", "symbol": "Na_i", "method": "Plane-wave PAW DFT, in a supercell of 256 sites with one k-point away from Γ, Gaussian smearing of 0.01 eV and no symmetry, at 0 K and without vibrations, dispersion or spin–orbit coupling. The starts are the lowest form and the highest saddle of the lowest path for long-range travel that a search with elastic bands had found in r²SCAN, without strain and with an older build. r²SCAN relaxed the atoms to 0.005 eV/Å without strain, and to 0.01 at each strain of the series. The saddle, to twice those forces, came from a minimum-mode search that tested its curvature and order once but not its ends, and was mostly followed by relaxations across that mode and our own Newton steps along it. HSE06 and PBEsol each moved the atoms again, without strain. Each method has its own lattice and elastic constants, and its cutoff's middle is 570 eV in r²SCAN, 510 eV in HSE06 and 510 eV in PBEsol. Each relaxed cell was searched for lower electronic states. A strained one starts from the unstrained structure and magnetic order, so another form may come lower under strain. Dipoles come from the stress less the perfect supercell's, averaged over the defect's own symmetry. Charged formation energies have Kumagai and Oba's correction, with r²SCAN's static permittivity and its slope in the strain. Their dipoles take the band edge's own slope, in place of the program's estimated offset. A barrier is a plain difference of energies.", "known_error": "This kind missed its check against measurements. The main methods missed five measured migration volumes, all small, by 93% of their mean size on average. Only one was in a host with a gap, germanium, where r²SCAN has the right sign but over twice the size. No saddle's anisotropy was checked. A migration volume can depend on the supercell's size, mostly in oxides and Ge. In r²SCAN a larger supercell changed 13 of 77 migration volumes by over 10% and 0.5 Å³, with a median of 19% among those. Ten of them were among the 32 in oxides, and two among the five in Ge.", "definitions": "Strain and stress are positive in tension. The conventional cell's a lies along x and its b in the plane of x and y, and tensors are listed as xx, yy, zz, yz, xz and xy. The elastic dipole is minus the formation energy's slope in the strain, with the atoms' chemical potentials fixed. The relaxation volume is that energy's slope in the pressure, where 1 Å³ is 6.24 meV/GPa. It's the crystal's change of volume at a fixed number of sites. An atom's listed neighbours are only its nearest, and may leave out bonds that are over about a tenth longer. A charged defect's values depend on where its electrons go, and have the Fermi level tied to the valence band's top unless they name the conduction band. Where a strain splits either edge, dipoles and slopes take its mean. The barrier is the saddle's energy over the lowest form's, which needn't lie beside it, and leaves out the defect's formation. The migration dipole is the saddle's less the mean over the lowest form's orientations, and a positive migration volume means that pressure raises the barrier. Under biaxial strain the crystal is a film on the named plane with a free face, and under uniaxial stress a bar along the named direction with free sides, both by linear elasticity. Slopes are for the printed orientation under each equivalent plane or direction. The series takes at each sign the one that lowers the energy most, as if the defect could turn, and does so for the form and the saddle separately, so it gives the easiest copy of this hop, which needn't be enough for long-range travel. The barrier's slopes hold only while a strain splits the lowest form's orientations by less than kT.", "notes": ["This charge needn't be the stable one at a given Fermi level."], "host_crystal": {"space_group": "F-43m", "a_b_c_Å": {"r²SCAN": [3.61, 3.61, 3.61], "HSE06": [3.596, 3.596, 3.596], "PBEsol": [3.606, 3.606, 3.606]}, "volume_per_atom_Å3": {"r²SCAN": 5.88, "HSE06": 5.81, "PBEsol": 5.86}, "bulk_modulus_GPa": {"r²SCAN": 390, "HSE06": 404, "PBEsol": 386}, "elastic_constants_in_r²SCAN_GPa": {"C11": 823, "C12": 174, "C44": 467}, "band_gap_eV": {"r²SCAN": 5.0, "HSE06": 5.8, "PBEsol": 4.29}, "gap_under_pressure_meV_per_GPa": {"r²SCAN": 3.3, "HSE06": 3.3, "PBEsol": 2.7}}, "lowest_form": {"charge": 1, "net_spin_μB": 0, "structure_in_r²SCAN": {"point_group_within_0.04_Å": "-43m", "in_words": "One Na lies between the sites, with 4 B at 1.79 Å and 6 N at 1.91 Å.", "nearest_atoms_Å": ["Na 0.00 0.00 0.00", "B 1.03 -1.03 1.03", "B -1.03 1.03 1.03", "B -1.03 -1.03 -1.03", "B 1.03 1.03 -1.03", "N -1.91 0.00 0.00", "N 0.00 -1.91 0.00", "N 1.91 0.00 0.00", "N 0.00 1.91 0.00", "N 0.00 0.00 1.91", "N 0.00 0.00 -1.91"]}, "Bader_charges_and_volumes_in_r²SCAN": "Na +0.75 e and 3.8 Å³; the perfect host's B +2.26 e and 1.5 Å³; the perfect host's N -2.26 e and 10.3 Å³", "elastic_dipole_eV": {"r²SCAN": [32.8, 32.8, 32.8, 0.0, 0.0, 0.0], "HSE06": [32.8, 32.8, 32.8, 0.0, 0.0, 0.0], "PBEsol": [32.1, 32.1, 32.1, 0.0, 0.0, 0.0]}, "relaxation_volume_Å3": {"r²SCAN": 13.4, "HSE06": 13.0, "PBEsol": 13.3}, "relaxation_volume_with_the_Fermi_level_at_the_conduction_band_Å3": {"r²SCAN": 14.0, "HSE06": 13.5, "PBEsol": 13.8}}, "saddle": {"charge": 1, "net_spin_μB": 0, "structure_in_r²SCAN": {"point_group_within_0.04_Å": "3", "in_words": "One Na lies between the sites, with 3 N at 1.77 Å, 3 B at 1.91 Å, 1 N at 2.07 Å, 3 B at 2.25 Å, 3 N at 2.52 Å and 1 B at 2.53 Å. The host's other largest moves are B by 0.44 Å, B by 0.44 Å, B by 0.44 Å and N by 0.33 Å.", "nearest_atoms_Å": ["Na 0.00 0.00 0.00", "N -0.79 0.58 -1.48", "N -0.58 -1.48 0.79", "N 1.48 0.79 0.58", "B -1.80 -0.19 -0.60", "B 0.60 1.80 -0.19", "B 0.19 -0.60 1.80", "N 1.19 -1.19 -1.19", "B 2.21 -0.26 -0.31", "B 0.26 -0.31 -2.21", "B 0.31 -2.21 -0.26", "N -0.58 0.54 2.40", "N -2.40 0.58 0.54", "N -0.54 2.40 0.58", "B -1.46 1.46 1.46"]}, "Bader_charges_and_volumes_in_r²SCAN": "Na +0.76 e and 4.2 Å³", "elastic_dipole_eV": {"r²SCAN": [41.3, 41.3, 41.3, -14.7, 14.7, 14.7], "HSE06": [41.6, 41.6, 41.6, -14.6, 14.6, 14.6], "PBEsol": [39.7, 39.7, 39.7, -13.9, 13.9, 13.9]}, "relaxation_volume_Å3": {"r²SCAN": 17.0, "HSE06": 16.5, "PBEsol": 16.5}, "relaxation_volume_with_the_Fermi_level_at_the_conduction_band_Å3": {"r²SCAN": 17.5, "HSE06": 17.0, "PBEsol": 16.9}}, "hop": {"largest_moves_between_its_ends": "Na by (0.9, -0.9, -0.9) Å", "barrier_eV": {"r²SCAN": 1.81, "HSE06": 1.96, "PBEsol": 1.83}, "migration_dipole_eV": {"r²SCAN": [8.6, 8.6, 8.6, -14.7, 14.7, 14.7], "HSE06": [8.8, 8.8, 8.8, -14.6, 14.6, 14.6], "PBEsol": [7.7, 7.7, 7.7, -13.9, 13.9, 13.9]}, "migration_volume_Å3": {"r²SCAN": 3.5, "HSE06": 3.5, "PBEsol": 3.2}, "slopes_of_the_barrier": {"meV_per_%_of_biaxial_strain": {"(0 0 1), (0 1 0), (1 0 0)": {"r²SCAN": -135, "HSE06": -138, "PBEsol": -118}}, "meV_per_%_of_strain_under_uniaxial_stress": {"[1 1 0], [0 1 -1], [1 0 1]": {"r²SCAN": -214, "HSE06": -214, "PBEsol": -197}, "[1 -1 0], [1 0 -1], [0 1 1]": {"r²SCAN": 78, "HSE06": 76, "PBEsol": 78}}}, "classical_rates_with_an_assumed_prefactor_of_1e13_per_s": {"at_400_°C": {"log10_of_hops_per_s": {"r²SCAN": -0.5, "HSE06": -1.6, "PBEsol": -0.7}, "factor_at_1_GPa_of_pressure": {"r²SCAN": 0.68, "HSE06": 0.69, "PBEsol": 0.71}, "range_of_the_methods_in_decades": 1.1}}}, "agreement_of_the_methods": "Each of the defect's volumes and slopes has 3 methods. Of the 8 that aren't close to zero, they agree on every sign, and their range is a median 3% of the largest size.", "series_in_r²SCAN": {"hydrostatic_pressure": {"volume_change_%": [-1.5, 0.0, 1.5], "pressure_GPa": [6.04, 0.0, -5.69], "lowest_form": {"mean_distance_from_Na_to_its_4_nearest_B_Å": [1.776, 1.786, 1.796]}, "saddle": {"mean_distance_from_Na_to_its_3_nearest_N_Å": [1.761, 1.772, 1.783]}, "barrier_eV": [1.936, 1.809, 1.679]}, "biaxial_strain_on_(0 0 1)_unless_another_is_named": {"strain_%": [-2.0, -1.0, 0.0, 1.0, 2.0], "stress_GPa": [-19.91, -9.59, 0.0, 8.9, 17.17], "volume_change_per_unit_strain": 1.58, "lowest_form": {"mean_distance_from_Na_to_its_4_nearest_B_Å": [1.765, 1.775, 1.786, 1.796, 1.807]}, "saddle": {"mean_distance_from_Na_to_its_3_nearest_N_Å": [1.758, 1.761, 1.772, 1.784, 1.796]}, "barrier_eV": [1.963, 1.921, 1.809, 1.654, 1.47]}, "uniaxial_stress_along_[1 1 0]_unless_another_is_named": {"strain_%": [-1.0, 0.0, 1.0], "stress_GPa": [-9.6, 0.0, 8.99], "volume_change_per_unit_strain": 0.79, "lowest_form": {"mean_distance_from_Na_to_its_4_nearest_B_Å": [1.781, 1.786, 1.791]}, "saddle": {"direction": ["[1 -1 0]", null, "[1 1 0]"], "mean_distance_from_Na_to_its_3_nearest_N_Å": [1.767, 1.772, 1.781]}, "barrier_eV": [1.712, 1.809, 1.541]}}, "run_times": ["r²SCAN relaxation and search for lower states of the perfect supercell, in the DFT code (256 atoms): 100 s on 8 vCPUs (AMD EPYC).", "r²SCAN relaxation and search for lower states, in the DFT code (257 atoms): 159 s on 8 vCPUs (AMD EPYC).", "r²SCAN relaxations and searches for lower states under strain of the perfect supercell, in the DFT code, 4 runs (256 atoms): 153 to 277 s each on 8 vCPUs (AMD EPYC).", "r²SCAN relaxations and searches for lower states under strain, in the DFT code (257 atoms): 1,072 s on 8 vCPUs (AMD EPYC).", "r²SCAN saddle search and search for lower states, in the DFT code (257 atoms): 697 s on 8 vCPUs (AMD EPYC).", "r²SCAN saddle searches and searches for lower states under strain, in the DFT code (257 atoms): 2,119 s on 8 vCPUs (AMD EPYC).", "HSE06 relaxation and search for lower states of the perfect supercell, in the DFT code (256 atoms): 29 s on one H200.", "HSE06 relaxation and search for lower states, in the DFT code (257 atoms): 37 s on one H200.", "HSE06 saddle search and search for lower states, in the DFT code (257 atoms): 31 s on one H200.", "PBEsol relaxation and search for lower states of the perfect supercell, in the DFT code (256 atoms): 63 s on 8 vCPUs (AMD EPYC).", "PBEsol relaxation and search for lower states, in the DFT code (257 atoms): 110 s on 8 vCPUs (AMD EPYC).", "PBEsol saddle search and search for lower states, in the DFT code (257 atoms): 204 s on 8 vCPUs (AMD EPYC)."]}